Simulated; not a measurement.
{"series": "A molecule breaks one of a surface atom's bonds (the etchant: HF; the surface: Ge(100)-(2×1), with one H on each dimer atom; the site: 1; the bond: to *Ge (a back bond); the atom's end groups: F₃; the atom's bonds to the solid: 1; the earlier steps: 2 × HF)", "what_changes": "the proton's relay", "about": "These values are gathered from the members' own records, and the series may have further members that aren't given here. A pair of members is compared in the methods that have both. The methods disagree on it if two put it in opposite orders, each by more than any stated margin, and it's otherwise too close to tell if one is within that margin. Signs are counted likewise. A percentage is null where the mean size is within the margin. Agreement between methods doesn't show that they're right.", "quantities": [{"quantity": "the barrier from the lowest earlier minimum on the surface to the saddle, in eV", "methods_and_checks": [{"for": ["HF", "H₂O", "none"], "about": "Plane-wave PAW DFT on slabs in VASP 6.6.1, with no zero-point terms. A learned potential proposed the structures, r²SCAN+rVV10 converged them, and any other method is a single point on those. Where 17 saddles from the same search were set against experiments, mostly for small molecules on silicon and metals, r²SCAN+rVV10's energy from the gas was off by 0.38 eV on average (70% of their mean size), and too low in 16. Against seven measured activation energies of eliminations from silanes, halodisilanes and germanes in the gas, r²SCAN+rVV10 with zero-point terms was off by 0.18 eV on average (8%), and missed our mark on the changes between like reactions (0.28 eV off, or about 100% of their mean size). On those molecules ωB97M-V (7%) and CCSD(T) (5%) met our marks. The highest step of one atom's removal didn't predict the measured activation energies of eight whole etches of Si and SiO₂, and missed our mark. Three of those, all by halogens or their atoms, had a stage for which no path to a stable product was found, and the other five were off by 0.8 eV on average (about 80%). These checks, and any counts of repeated searches, are from calculations in our DFT code, another code. The quickest 26 of 28 steps that were searched afresh in both codes had the same sort of outcome, though in one a search found only a part of the path. Their r²SCAN+rVV10 barriers and other energies differed by a mean 0.018 eV (under 2%), and by at most 0.05 eV but for two reaction energies (0.13 and 0.28 eV), whose searches probably found different products. The other 2 weren't compared. RPBE has no dispersion term, so can put a state that dispersion binds, as it does a large adsorbed molecule, far too high. The methods' agreement is therefore also counted without it. A value “on a cluster” is a hybrid's on the slab, corrected to the named method on a cluster that is cut from it, and so isn't independent of that hybrid's."}, {"for": ["NH₃"], "about": "Plane-wave PAW DFT on slabs in VASP 6.6.1, with no zero-point terms. A learned potential proposed the structures, r²SCAN+rVV10 converged them, and any other method is a single point on those. Where 17 saddles from the same search were set against experiments, mostly for small molecules on silicon and metals, r²SCAN+rVV10's energy from the gas was off by 0.38 eV on average (70% of their mean size), and too low in 16. Against seven measured activation energies of eliminations from silanes, halodisilanes and germanes in the gas, r²SCAN+rVV10 with zero-point terms was off by 0.18 eV on average (8%), and missed our mark on the changes between like reactions (0.28 eV off, or about 100% of their mean size). On those molecules ωB97M-V (7%) and CCSD(T) (5%) met our marks. The highest step of one atom's removal didn't predict the measured activation energies of eight whole etches of Si and SiO₂, and missed our mark. Three of those, all by halogens or their atoms, had a stage for which no path to a stable product was found, and the other five were off by 0.8 eV on average (about 80%). These checks, and any counts of repeated searches, are from calculations in our DFT code, another code. The quickest 26 of 28 steps that were searched afresh in both codes had the same sort of outcome, though in one a search found only a part of the path. Their r²SCAN+rVV10 barriers and other energies differed by a mean 0.018 eV (under 2%), and by at most 0.05 eV but for two reaction energies (0.13 and 0.28 eV), whose searches probably found different products. The other 2 weren't compared. RPBE has no dispersion term, so can put a state that dispersion binds, as it does a large adsorbed molecule, far too high. The methods' agreement is therefore also counted without it."}], "members": [{"member": "HF", "note": "Only a part of the step has a saddle. Earlier steps left its group in a pit, and the value includes the relief of any strain there."}, {"member": "H₂O", "note": "Earlier steps left its group in a pit, and the value includes the relief of any strain there.", "r²SCAN+rVV10": 2.09, "HSE06-D3(BJ)": 2.42, "rev-vdW-DF2": 2.14, "RPBE": 2.56, "ωB97M-V on a cluster": 2.56}, {"member": "NH₃", "note": "Only a part of the step has a saddle. Earlier steps left its group in a pit, and the value includes the relief of any strain there."}, {"member": "none", "note": "Its own record lists a doubt. Earlier steps left its group in a pit, and the value includes the relief of any strain there.", "r²SCAN+rVV10": 2.02, "HSE06-D3(BJ)": 2.25, "rev-vdW-DF2": 2.01, "RPBE": 2.2, "ωB97M-V on a cluster": 2.38}], "agreement": {"margin": 0.03, "all methods but RPBE and ωB97M-V on a cluster": {"on_each_member's_sign": {"agree": 2, "disagree": 0}, "on_each_pair's_order": {"agree": 1, "disagree": 0}}, "all methods": {"on_each_member's_sign": {"agree": 2, "disagree": 0}, "on_each_pair's_order": {"agree": 1, "disagree": 0}}, "HSE06-D3(BJ) against r²SCAN+rVV10": {"on_each_member's_sign": {"agree": 2, "disagree": 0}, "on_each_pair's_order": {"agree": 1, "disagree": 0}, "mean_difference": 0.28, "mean_absolute_difference_as_percent_of_the_mean_size": 13.6, "mean_absolute_difference_in_changes_between_members_as_percent_of_their_mean_size": 142.9}, "rev-vdW-DF2 against r²SCAN+rVV10": {"on_each_member's_sign": {"agree": 2, "disagree": 0}, "on_each_pair's_order": {"agree": 1, "disagree": 0}, "mean_difference": 0.02, "mean_absolute_difference_as_percent_of_the_mean_size": 1.5, "mean_absolute_difference_in_changes_between_members_as_percent_of_their_mean_size": 85.7}, "RPBE against r²SCAN+rVV10": {"on_each_member's_sign": {"agree": 2, "disagree": 0}, "on_each_pair's_order": {"agree": 1, "disagree": 0}, "mean_difference": 0.325, "mean_absolute_difference_as_percent_of_the_mean_size": 15.8, "mean_absolute_difference_in_changes_between_members_as_percent_of_their_mean_size": 414.3}, "ωB97M-V on a cluster against r²SCAN+rVV10": {"on_each_member's_sign": {"agree": 2, "disagree": 0}, "on_each_pair's_order": {"agree": 1, "disagree": 0}, "mean_difference": 0.415, "mean_absolute_difference_as_percent_of_the_mean_size": 20.2, "mean_absolute_difference_in_changes_between_members_as_percent_of_their_mean_size": 157.1}}}, {"quantity": "the largest rise on the whole way from the reactants to the products, any desorption included, in eV", "methods_and_checks": [{"for": ["HF", "H₂O", "none"], "about": "Plane-wave PAW DFT on slabs in VASP 6.6.1, with no zero-point terms. A learned potential proposed the structures, r²SCAN+rVV10 converged them, and any other method is a single point on those. Where 17 saddles from the same search were set against experiments, mostly for small molecules on silicon and metals, r²SCAN+rVV10's energy from the gas was off by 0.38 eV on average (70% of their mean size), and too low in 16. Against seven measured activation energies of eliminations from silanes, halodisilanes and germanes in the gas, r²SCAN+rVV10 with zero-point terms was off by 0.18 eV on average (8%), and missed our mark on the changes between like reactions (0.28 eV off, or about 100% of their mean size). On those molecules ωB97M-V (7%) and CCSD(T) (5%) met our marks. The highest step of one atom's removal didn't predict the measured activation energies of eight whole etches of Si and SiO₂, and missed our mark. Three of those, all by halogens or their atoms, had a stage for which no path to a stable product was found, and the other five were off by 0.8 eV on average (about 80%). These checks, and any counts of repeated searches, are from calculations in our DFT code, another code. The quickest 26 of 28 steps that were searched afresh in both codes had the same sort of outcome, though in one a search found only a part of the path. Their r²SCAN+rVV10 barriers and other energies differed by a mean 0.018 eV (under 2%), and by at most 0.05 eV but for two reaction energies (0.13 and 0.28 eV), whose searches probably found different products. The other 2 weren't compared. RPBE has no dispersion term, so can put a state that dispersion binds, as it does a large adsorbed molecule, far too high. The methods' agreement is therefore also counted without it. A value “on a cluster” is a hybrid's on the slab, corrected to the named method on a cluster that is cut from it, and so isn't independent of that hybrid's."}, {"for": ["NH₃"], "about": "Plane-wave PAW DFT on slabs in VASP 6.6.1, with no zero-point terms. A learned potential proposed the structures, r²SCAN+rVV10 converged them, and any other method is a single point on those. Where 17 saddles from the same search were set against experiments, mostly for small molecules on silicon and metals, r²SCAN+rVV10's energy from the gas was off by 0.38 eV on average (70% of their mean size), and too low in 16. Against seven measured activation energies of eliminations from silanes, halodisilanes and germanes in the gas, r²SCAN+rVV10 with zero-point terms was off by 0.18 eV on average (8%), and missed our mark on the changes between like reactions (0.28 eV off, or about 100% of their mean size). On those molecules ωB97M-V (7%) and CCSD(T) (5%) met our marks. The highest step of one atom's removal didn't predict the measured activation energies of eight whole etches of Si and SiO₂, and missed our mark. Three of those, all by halogens or their atoms, had a stage for which no path to a stable product was found, and the other five were off by 0.8 eV on average (about 80%). These checks, and any counts of repeated searches, are from calculations in our DFT code, another code. The quickest 26 of 28 steps that were searched afresh in both codes had the same sort of outcome, though in one a search found only a part of the path. Their r²SCAN+rVV10 barriers and other energies differed by a mean 0.018 eV (under 2%), and by at most 0.05 eV but for two reaction energies (0.13 and 0.28 eV), whose searches probably found different products. The other 2 weren't compared. RPBE has no dispersion term, so can put a state that dispersion binds, as it does a large adsorbed molecule, far too high. The methods' agreement is therefore also counted without it."}], "members": [{"member": "HF", "note": "Other bonds changed too, so its value isn't this step's. Earlier steps left its group in a pit, and the value includes the relief of any strain there."}, {"member": "H₂O", "note": "Earlier steps left its group in a pit, and the value includes the relief of any strain there.", "r²SCAN+rVV10": 2.09, "HSE06-D3(BJ)": 2.42, "rev-vdW-DF2": 2.14, "RPBE": 2.56, "ωB97M-V on a cluster": 2.56}, {"member": "NH₃", "note": "Its own record lists a doubt. Earlier steps left its group in a pit, and the value includes the relief of any strain there. It includes the relay's own desorption.", "r²SCAN+rVV10": 1.73, "HSE06-D3(BJ)": 1.62, "rev-vdW-DF2": 1.74, "RPBE": 1.05}, {"member": "none", "note": "Its own record lists a doubt. Earlier steps left its group in a pit, and the value includes the relief of any strain there.", "r²SCAN+rVV10": 2.02, "HSE06-D3(BJ)": 2.25, "rev-vdW-DF2": 2.01, "RPBE": 2.2, "ωB97M-V on a cluster": 2.38}], "agreement": {"margin": 0.03, "all methods but RPBE and ωB97M-V on a cluster": {"on_each_member's_sign": {"agree": 3, "disagree": 0}, "on_each_pair's_order": {"agree": 3, "disagree": 0}}, "all methods": {"on_each_member's_sign": {"agree": 3, "disagree": 0}, "on_each_pair's_order": {"agree": 3, "disagree": 0}}, "HSE06-D3(BJ) against r²SCAN+rVV10": {"on_each_member's_sign": {"agree": 3, "disagree": 0}, "on_each_pair's_order": {"agree": 3, "disagree": 0}, "mean_difference": 0.15, "mean_absolute_difference_as_percent_of_the_mean_size": 11.5, "mean_absolute_difference_in_changes_between_members_as_percent_of_their_mean_size": 122.2}, "rev-vdW-DF2 against r²SCAN+rVV10": {"on_each_member's_sign": {"agree": 3, "disagree": 0}, "on_each_pair's_order": {"agree": 3, "disagree": 0}, "mean_difference": 0.0167, "mean_absolute_difference_as_percent_of_the_mean_size": 1.2, "mean_absolute_difference_in_changes_between_members_as_percent_of_their_mean_size": 16.7}, "RPBE against r²SCAN+rVV10": {"on_each_member's_sign": {"agree": 3, "disagree": 0}, "on_each_pair's_order": {"agree": 3, "disagree": 0}, "mean_difference": -0.01, "mean_absolute_difference_as_percent_of_the_mean_size": 22.8, "mean_absolute_difference_in_changes_between_members_as_percent_of_their_mean_size": 319.4}, "ωB97M-V on a cluster against r²SCAN+rVV10": {"on_each_member's_sign": {"agree": 2, "disagree": 0}, "on_each_pair's_order": {"agree": 1, "disagree": 0}, "mean_difference": 0.415, "mean_absolute_difference_as_percent_of_the_mean_size": 20.2, "mean_absolute_difference_in_changes_between_members_as_percent_of_their_mean_size": 157.1}}}, {"quantity": "the saddle's energy from the gas, in eV", "methods_and_checks": [{"for": ["HF", "H₂O", "none"], "about": "Plane-wave PAW DFT on slabs in VASP 6.6.1, with no zero-point terms. A learned potential proposed the structures, r²SCAN+rVV10 converged them, and any other method is a single point on those. Where 17 saddles from the same search were set against experiments, mostly for small molecules on silicon and metals, r²SCAN+rVV10's energy from the gas was off by 0.38 eV on average (70% of their mean size), and too low in 16. Against seven measured activation energies of eliminations from silanes, halodisilanes and germanes in the gas, r²SCAN+rVV10 with zero-point terms was off by 0.18 eV on average (8%), and missed our mark on the changes between like reactions (0.28 eV off, or about 100% of their mean size). On those molecules ωB97M-V (7%) and CCSD(T) (5%) met our marks. The highest step of one atom's removal didn't predict the measured activation energies of eight whole etches of Si and SiO₂, and missed our mark. Three of those, all by halogens or their atoms, had a stage for which no path to a stable product was found, and the other five were off by 0.8 eV on average (about 80%). These checks, and any counts of repeated searches, are from calculations in our DFT code, another code. The quickest 26 of 28 steps that were searched afresh in both codes had the same sort of outcome, though in one a search found only a part of the path. Their r²SCAN+rVV10 barriers and other energies differed by a mean 0.018 eV (under 2%), and by at most 0.05 eV but for two reaction energies (0.13 and 0.28 eV), whose searches probably found different products. The other 2 weren't compared. RPBE has no dispersion term, so can put a state that dispersion binds, as it does a large adsorbed molecule, far too high. The methods' agreement is therefore also counted without it. A value “on a cluster” is a hybrid's on the slab, corrected to the named method on a cluster that is cut from it, and so isn't independent of that hybrid's."}, {"for": ["NH₃"], "about": "Plane-wave PAW DFT on slabs in VASP 6.6.1, with no zero-point terms. A learned potential proposed the structures, r²SCAN+rVV10 converged them, and any other method is a single point on those. Where 17 saddles from the same search were set against experiments, mostly for small molecules on silicon and metals, r²SCAN+rVV10's energy from the gas was off by 0.38 eV on average (70% of their mean size), and too low in 16. Against seven measured activation energies of eliminations from silanes, halodisilanes and germanes in the gas, r²SCAN+rVV10 with zero-point terms was off by 0.18 eV on average (8%), and missed our mark on the changes between like reactions (0.28 eV off, or about 100% of their mean size). On those molecules ωB97M-V (7%) and CCSD(T) (5%) met our marks. The highest step of one atom's removal didn't predict the measured activation energies of eight whole etches of Si and SiO₂, and missed our mark. Three of those, all by halogens or their atoms, had a stage for which no path to a stable product was found, and the other five were off by 0.8 eV on average (about 80%). These checks, and any counts of repeated searches, are from calculations in our DFT code, another code. The quickest 26 of 28 steps that were searched afresh in both codes had the same sort of outcome, though in one a search found only a part of the path. Their r²SCAN+rVV10 barriers and other energies differed by a mean 0.018 eV (under 2%), and by at most 0.05 eV but for two reaction energies (0.13 and 0.28 eV), whose searches probably found different products. The other 2 weren't compared. RPBE has no dispersion term, so can put a state that dispersion binds, as it does a large adsorbed molecule, far too high. The methods' agreement is therefore also counted without it."}], "members": [{"member": "HF", "note": "Only a part of the step has a saddle. Earlier steps left its group in a pit, and the value includes the relief of any strain there."}, {"member": "H₂O", "note": "Earlier steps left its group in a pit, and the value includes the relief of any strain there.", "r²SCAN+rVV10": 1.02, "HSE06-D3(BJ)": 1.47, "rev-vdW-DF2": 1.15, "RPBE": 2.16, "ωB97M-V on a cluster": 1.66}, {"member": "NH₃", "note": "Only a part of the step has a saddle. Earlier steps left its group in a pit, and the value includes the relief of any strain there."}, {"member": "none", "note": "Its own record lists a doubt. Earlier steps left its group in a pit, and the value includes the relief of any strain there.", "r²SCAN+rVV10": 1.58, "HSE06-D3(BJ)": 1.89, "rev-vdW-DF2": 1.62, "RPBE": 2.08, "ωB97M-V on a cluster": 2.02}], "agreement": {"margin": 0.03, "all methods but RPBE and ωB97M-V on a cluster": {"on_each_member's_sign": {"agree": 2, "disagree": 0}, "on_each_pair's_order": {"agree": 1, "disagree": 0}}, "all methods": {"on_each_member's_sign": {"agree": 2, "disagree": 0}, "on_each_pair's_order": {"agree": 0, "disagree": 1}}, "HSE06-D3(BJ) against r²SCAN+rVV10": {"on_each_member's_sign": {"agree": 2, "disagree": 0}, "on_each_pair's_order": {"agree": 1, "disagree": 0}, "mean_difference": 0.38, "mean_absolute_difference_as_percent_of_the_mean_size": 29.2, "mean_absolute_difference_in_changes_between_members_as_percent_of_their_mean_size": 25.0}, "rev-vdW-DF2 against r²SCAN+rVV10": {"on_each_member's_sign": {"agree": 2, "disagree": 0}, "on_each_pair's_order": {"agree": 1, "disagree": 0}, "mean_difference": 0.085, "mean_absolute_difference_as_percent_of_the_mean_size": 6.5, "mean_absolute_difference_in_changes_between_members_as_percent_of_their_mean_size": 16.1}, "RPBE against r²SCAN+rVV10": {"on_each_member's_sign": {"agree": 2, "disagree": 0}, "on_each_pair's_order": {"agree": 0, "disagree": 1}, "mean_difference": 0.82, "mean_absolute_difference_as_percent_of_the_mean_size": 63.1, "mean_absolute_difference_in_changes_between_members_as_percent_of_their_mean_size": 114.3}, "ωB97M-V on a cluster against r²SCAN+rVV10": {"on_each_member's_sign": {"agree": 2, "disagree": 0}, "on_each_pair's_order": {"agree": 1, "disagree": 0}, "mean_difference": 0.54, "mean_absolute_difference_as_percent_of_the_mean_size": 41.5, "mean_absolute_difference_in_changes_between_members_as_percent_of_their_mean_size": 35.7}}}, {"quantity": "the adsorption energy, in eV", "methods_and_checks": [{"for": ["HF", "H₂O", "none"], "about": "Plane-wave PAW DFT on slabs in VASP 6.6.1, with no zero-point terms. A learned potential proposed the structures, r²SCAN+rVV10 converged them, and any other method is a single point on those. Where 17 saddles from the same search were set against experiments, mostly for small molecules on silicon and metals, r²SCAN+rVV10's energy from the gas was off by 0.38 eV on average (70% of their mean size), and too low in 16. Against seven measured activation energies of eliminations from silanes, halodisilanes and germanes in the gas, r²SCAN+rVV10 with zero-point terms was off by 0.18 eV on average (8%), and missed our mark on the changes between like reactions (0.28 eV off, or about 100% of their mean size). On those molecules ωB97M-V (7%) and CCSD(T) (5%) met our marks. The highest step of one atom's removal didn't predict the measured activation energies of eight whole etches of Si and SiO₂, and missed our mark. Three of those, all by halogens or their atoms, had a stage for which no path to a stable product was found, and the other five were off by 0.8 eV on average (about 80%). These checks, and any counts of repeated searches, are from calculations in our DFT code, another code. The quickest 26 of 28 steps that were searched afresh in both codes had the same sort of outcome, though in one a search found only a part of the path. Their r²SCAN+rVV10 barriers and other energies differed by a mean 0.018 eV (under 2%), and by at most 0.05 eV but for two reaction energies (0.13 and 0.28 eV), whose searches probably found different products. The other 2 weren't compared. RPBE has no dispersion term, so can put a state that dispersion binds, as it does a large adsorbed molecule, far too high. The methods' agreement is therefore also counted without it. A value “on a cluster” is a hybrid's on the slab, corrected to the named method on a cluster that is cut from it, and so isn't independent of that hybrid's."}, {"for": ["NH₃"], "about": "Plane-wave PAW DFT on slabs in VASP 6.6.1, with no zero-point terms. A learned potential proposed the structures, r²SCAN+rVV10 converged them, and any other method is a single point on those. Where 17 saddles from the same search were set against experiments, mostly for small molecules on silicon and metals, r²SCAN+rVV10's energy from the gas was off by 0.38 eV on average (70% of their mean size), and too low in 16. Against seven measured activation energies of eliminations from silanes, halodisilanes and germanes in the gas, r²SCAN+rVV10 with zero-point terms was off by 0.18 eV on average (8%), and missed our mark on the changes between like reactions (0.28 eV off, or about 100% of their mean size). On those molecules ωB97M-V (7%) and CCSD(T) (5%) met our marks. The highest step of one atom's removal didn't predict the measured activation energies of eight whole etches of Si and SiO₂, and missed our mark. Three of those, all by halogens or their atoms, had a stage for which no path to a stable product was found, and the other five were off by 0.8 eV on average (about 80%). These checks, and any counts of repeated searches, are from calculations in our DFT code, another code. The quickest 26 of 28 steps that were searched afresh in both codes had the same sort of outcome, though in one a search found only a part of the path. Their r²SCAN+rVV10 barriers and other energies differed by a mean 0.018 eV (under 2%), and by at most 0.05 eV but for two reaction energies (0.13 and 0.28 eV), whose searches probably found different products. The other 2 weren't compared. RPBE has no dispersion term, so can put a state that dispersion binds, as it does a large adsorbed molecule, far too high. The methods' agreement is therefore also counted without it."}], "members": [{"member": "HF", "note": "Its own record lists a doubt. Earlier steps left its group in a pit, and the value includes the relief of any strain there.", "r²SCAN+rVV10": -0.84, "HSE06-D3(BJ)": -0.66, "rev-vdW-DF2": -0.76, "RPBE": -0.21, "ωB97M-V on a cluster": -0.7}, {"member": "H₂O", "note": "Earlier steps left its group in a pit, and the value includes the relief of any strain there.", "r²SCAN+rVV10": -1.07, "HSE06-D3(BJ)": -0.95, "rev-vdW-DF2": -0.99, "RPBE": -0.4, "ωB97M-V on a cluster": -0.9}, {"member": "NH₃", "note": "Its own record lists a doubt. Earlier steps left its group in a pit, and the value includes the relief of any strain there.", "r²SCAN+rVV10": -1.26, "HSE06-D3(BJ)": -1.08, "rev-vdW-DF2": -1.17, "RPBE": -0.29}, {"member": "none", "note": "Its own record lists a doubt. Earlier steps left its group in a pit, and the value includes the relief of any strain there.", "r²SCAN+rVV10": -0.44, "HSE06-D3(BJ)": -0.36, "rev-vdW-DF2": -0.39, "RPBE": -0.12, "ωB97M-V on a cluster": -0.36}], "agreement": {"margin": 0.03, "all methods but RPBE and ωB97M-V on a cluster": {"on_each_member's_sign": {"agree": 4, "disagree": 0}, "on_each_pair's_order": {"agree": 6, "disagree": 0}}, "all methods": {"on_each_member's_sign": {"agree": 4, "disagree": 0}, "on_each_pair's_order": {"agree": 5, "disagree": 1}}, "HSE06-D3(BJ) against r²SCAN+rVV10": {"on_each_member's_sign": {"agree": 4, "disagree": 0}, "on_each_pair's_order": {"agree": 6, "disagree": 0}, "mean_difference": 0.14, "mean_absolute_difference_as_percent_of_the_mean_size": 15.5, "mean_absolute_difference_in_changes_between_members_as_percent_of_their_mean_size": 13.4}, "rev-vdW-DF2 against r²SCAN+rVV10": {"on_each_member's_sign": {"agree": 4, "disagree": 0}, "on_each_pair's_order": {"agree": 6, "disagree": 0}, "mean_difference": 0.075, "mean_absolute_difference_as_percent_of_the_mean_size": 8.3, "mean_absolute_difference_in_changes_between_members_as_percent_of_their_mean_size": 4.5}, "RPBE against r²SCAN+rVV10": {"on_each_member's_sign": {"agree": 4, "disagree": 0}, "on_each_pair's_order": {"agree": 5, "disagree": 1}, "mean_difference": 0.647, "mean_absolute_difference_as_percent_of_the_mean_size": 71.7, "mean_absolute_difference_in_changes_between_members_as_percent_of_their_mean_size": 74.0}, "ωB97M-V on a cluster against r²SCAN+rVV10": {"on_each_member's_sign": {"agree": 3, "disagree": 0}, "on_each_pair's_order": {"agree": 3, "disagree": 0}, "mean_difference": 0.13, "mean_absolute_difference_as_percent_of_the_mean_size": 16.6, "mean_absolute_difference_in_changes_between_members_as_percent_of_their_mean_size": 14.3}}}, {"quantity": "the reaction energy, in eV", "methods_and_checks": [{"for": ["HF", "H₂O", "none"], "about": "Plane-wave PAW DFT on slabs in VASP 6.6.1, with no zero-point terms. A learned potential proposed the structures, r²SCAN+rVV10 converged them, and any other method is a single point on those. Where 17 saddles from the same search were set against experiments, mostly for small molecules on silicon and metals, r²SCAN+rVV10's energy from the gas was off by 0.38 eV on average (70% of their mean size), and too low in 16. Against seven measured activation energies of eliminations from silanes, halodisilanes and germanes in the gas, r²SCAN+rVV10 with zero-point terms was off by 0.18 eV on average (8%), and missed our mark on the changes between like reactions (0.28 eV off, or about 100% of their mean size). On those molecules ωB97M-V (7%) and CCSD(T) (5%) met our marks. The highest step of one atom's removal didn't predict the measured activation energies of eight whole etches of Si and SiO₂, and missed our mark. Three of those, all by halogens or their atoms, had a stage for which no path to a stable product was found, and the other five were off by 0.8 eV on average (about 80%). These checks, and any counts of repeated searches, are from calculations in our DFT code, another code. The quickest 26 of 28 steps that were searched afresh in both codes had the same sort of outcome, though in one a search found only a part of the path. Their r²SCAN+rVV10 barriers and other energies differed by a mean 0.018 eV (under 2%), and by at most 0.05 eV but for two reaction energies (0.13 and 0.28 eV), whose searches probably found different products. The other 2 weren't compared. RPBE has no dispersion term, so can put a state that dispersion binds, as it does a large adsorbed molecule, far too high. The methods' agreement is therefore also counted without it. A value “on a cluster” is a hybrid's on the slab, corrected to the named method on a cluster that is cut from it, and so isn't independent of that hybrid's. A relay comes back unchanged, so it can't change this energy. Any differences here only show which forms of the surface and the product each case's search found."}, {"for": ["NH₃"], "about": "Plane-wave PAW DFT on slabs in VASP 6.6.1, with no zero-point terms. A learned potential proposed the structures, r²SCAN+rVV10 converged them, and any other method is a single point on those. Where 17 saddles from the same search were set against experiments, mostly for small molecules on silicon and metals, r²SCAN+rVV10's energy from the gas was off by 0.38 eV on average (70% of their mean size), and too low in 16. Against seven measured activation energies of eliminations from silanes, halodisilanes and germanes in the gas, r²SCAN+rVV10 with zero-point terms was off by 0.18 eV on average (8%), and missed our mark on the changes between like reactions (0.28 eV off, or about 100% of their mean size). On those molecules ωB97M-V (7%) and CCSD(T) (5%) met our marks. The highest step of one atom's removal didn't predict the measured activation energies of eight whole etches of Si and SiO₂, and missed our mark. Three of those, all by halogens or their atoms, had a stage for which no path to a stable product was found, and the other five were off by 0.8 eV on average (about 80%). These checks, and any counts of repeated searches, are from calculations in our DFT code, another code. The quickest 26 of 28 steps that were searched afresh in both codes had the same sort of outcome, though in one a search found only a part of the path. Their r²SCAN+rVV10 barriers and other energies differed by a mean 0.018 eV (under 2%), and by at most 0.05 eV but for two reaction energies (0.13 and 0.28 eV), whose searches probably found different products. The other 2 weren't compared. RPBE has no dispersion term, so can put a state that dispersion binds, as it does a large adsorbed molecule, far too high. The methods' agreement is therefore also counted without it. A relay comes back unchanged, so it can't change this energy. Any differences here only show which forms of the surface and the product each case's search found."}], "members": [{"member": "HF", "note": "Its own record lists a doubt. Earlier steps left its group in a pit, and the value includes the relief of any strain there. It's to the lowest product found.", "r²SCAN+rVV10": 0.47, "HSE06-D3(BJ)": 0.53, "rev-vdW-DF2": 0.58, "RPBE": -0.04}, {"member": "H₂O", "note": "Earlier steps left its group in a pit, and the value includes the relief of any strain there.", "r²SCAN+rVV10": 0.47, "HSE06-D3(BJ)": 0.54, "rev-vdW-DF2": 0.58, "RPBE": -0.04, "ωB97M-V on a cluster": 0.44}, {"member": "NH₃", "note": "Its own record lists a doubt. Earlier steps left its group in a pit, and the value includes the relief of any strain there.", "r²SCAN+rVV10": 0.47, "HSE06-D3(BJ)": 0.54, "rev-vdW-DF2": 0.58, "RPBE": -0.04}, {"member": "none", "note": "Its own record lists a doubt. Earlier steps left its group in a pit, and the value includes the relief of any strain there.", "r²SCAN+rVV10": 0.48, "HSE06-D3(BJ)": 0.54, "rev-vdW-DF2": 0.58, "RPBE": -0.04, "ωB97M-V on a cluster": 0.44}], "agreement": {"margin": 0.03, "all methods but RPBE and ωB97M-V on a cluster": {"on_each_member's_sign": {"agree": 4, "disagree": 0}, "on_each_pair's_order": {"agree": 0, "disagree": 0, "too_close_to_tell": 6}}, "all methods": {"on_each_member's_sign": {"agree": 0, "disagree": 4}, "on_each_pair's_order": {"agree": 0, "disagree": 0, "too_close_to_tell": 6}}, "HSE06-D3(BJ) against r²SCAN+rVV10": {"on_each_member's_sign": {"agree": 4, "disagree": 0}, "on_each_pair's_order": {"agree": 0, "disagree": 0, "too_close_to_tell": 6}, "mean_difference": 0.065, "mean_absolute_difference_as_percent_of_the_mean_size": 13.8, "mean_absolute_difference_in_changes_between_members_as_percent_of_their_mean_size": null}, "rev-vdW-DF2 against r²SCAN+rVV10": {"on_each_member's_sign": {"agree": 4, "disagree": 0}, "on_each_pair's_order": {"agree": 0, "disagree": 0, "too_close_to_tell": 6}, "mean_difference": 0.107, "mean_absolute_difference_as_percent_of_the_mean_size": 22.8, "mean_absolute_difference_in_changes_between_members_as_percent_of_their_mean_size": null}, "RPBE against r²SCAN+rVV10": {"on_each_member's_sign": {"agree": 0, "disagree": 4}, "on_each_pair's_order": {"agree": 0, "disagree": 0, "too_close_to_tell": 6}, "mean_difference": -0.512, "mean_absolute_difference_as_percent_of_the_mean_size": 108.5, "mean_absolute_difference_in_changes_between_members_as_percent_of_their_mean_size": null}, "ωB97M-V on a cluster against r²SCAN+rVV10": {"on_each_member's_sign": {"agree": 2, "disagree": 0}, "on_each_pair's_order": {"agree": 0, "disagree": 0, "too_close_to_tell": 1}, "mean_difference": -0.035, "mean_absolute_difference_as_percent_of_the_mean_size": 7.4, "mean_absolute_difference_in_changes_between_members_as_percent_of_their_mean_size": null}}}]}